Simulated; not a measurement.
{"defect": "a dangling bond on Si, backed by two Si and one O", "passivant": "OH", "place": "0.7 Å into the Si from interface 1, the upper (001) face of Si under HfSiO₄", "stack": "HfSiO₄ on Si(001)", "series": ["one dangling bond's passivants (at H108, a dangling bond on Si, backed by two Si and one O) in a stack of HfSiO₄ on Si(001), by the passivant", "OH on the dangling bonds in a stack of HfSiO₄ on Si(001)"], "model": "The clean cell has 234 atoms and is 10.9 × 10.9 Å in the plane. It repeats 17 Å of Si and 16 Å of amorphous HfSiO₄, with no vacuum. The cell is a periodic stack of 17 Å of Si(001), at its own r²SCAN lattice in the plane, and 16 Å of amorphous HfSiO₄, of about 5.5 g/cm³. The channel's two faces have 24 Si–O and 4 Si–H bonds, and 2 Si–Si between their own atoms. The film has just enough oxygen to close every shell. The learned potentials NEP89 and PET-MAD melted the film and cooled it over about 160 ps, with restraints that kept the faces' chosen bonds, the layers and a small dipole, and kept it from crystallising. It was chosen from several such quenches for a clean gap and a weak field in the channel, in r²SCAN. r²SCAN made and undid 24 defects in it, to let it settle, and relaxed its atoms and its period. A real interface has many local structures, and this is only one model.", "method": "Plane-wave PAW DFT in our DFT code, with waves that fade out about a cutoff of 510 eV and end at 561, the one k-point (¼, ¼, ¼) and 0.01 eV of Gaussian smearing. The meta-GGA r²SCAN and the screened hybrid HSE06 each relaxed all the atoms, at a fixed lattice. The learned potential PET-MAD, which knows no charge, relaxed 11 starts of the bare defect and 50 with the passivant, and proposed their forms. Rough neutral single points, and then the relaxed states' orbitals, suggested which charges could be stable with the Fermi level between about -1.6 and 2.7 eV on HSE06's scale below. No charge past ±4 was tried, nor past ±2 in a cell that differs from the clean one only by an O atom or an added H. r²SCAN relaxed the likeliest forms, and any that were built by rule, with the charge +1, 0 or −1 when bare and 0 with the passivant. In each charge that the passivated one held, it also relaxed any new form among the lowest two that another learned potential found from those forms and 32 or more distortions. For the passivated defect that search had two rounds, whose starts and forms are counted together, repeats included. The second had more and other distortions, and handed up to twice as many forms to r²SCAN. HSE06 relaxed the lowest of them, and further starts. Each charge's lowest state was then solved again with a free spin and a search for lower electronic states. A charge counts only if it stays at the defect, and its periodic images are removed by this study's own solution of Komsa and Pasquarello's model for layered dielectrics. The single points are only of the charges that HSE06 holds. So small a cell can't show a shallow level. A layer's band edges are calculated apart, in the same functional on a k-mesh, and lined up by the potential at its inner atoms. They are the bulk material's, and lack a thin layer's confinement, though a monolayer's are those of the lone sheet. A crystal's have r²SCAN's shift from spin–orbit coupling, which nothing else has, and a glass's lie in the tails of its bands. No energy has vibrations or temperature.", "known_errors": "Against 10 measured activation energies of H₂'s reaction with dangling bonds and of the H's loss, with zero-point terms, HSE06 was 0.35 eV off on average (16% of their size). That missed our marks, but beat predicting no change between like cases. The others' mean misses were: HISS 0.36 eV (17%), r²SCAN 0.39 eV (18%). At the Si and Ge of a channel, its barriers counted from H₂ in the gas were on average 0.33 eV too low (21%), and its energies to free an H atom 0.48 eV too high (18%). Some of the measured barriers count from H₂ dissolved in the oxide, which could move that first error by 0.1 eV (6%) either way. Those are all in Si, SiGe, SiC or SiO₂, and no other material's, passivant's or step's energy was checked. r²SCAN's anharmonic X–H stretches were on average 2.6% from 12 measured ones, some of them on free surfaces. That failed our check, as it did no better between like cases than predicting no change. Against 10 measured levels of dangling bonds at Si and SiC under SiO₂, HSE06 was 0.58 eV off on average (28% of the gap). That failed our check, as it did no better between like cases than predicting no change. On Si its +1/0 levels were on average 0.31 eV too low (28%), and its 0/−1 levels 0.13 eV too high (12%). On SiC those of a C adatom over a second-layer C, which may not be the measured centre, were 2.01 eV too high (62%). Against 46 measured levels of main-group defects in bulk crystals, placed in the middle of such stacks' channels, HSE06 gave a value for 43, and was 0.13 eV off on average (7% of the gap). That missed our marks, but beat predicting no change between like cases. Against 24 measured levels of transition metals placed likewise, HSE06 was 0.18 eV off on average (13% of the gap). That passed our check. Against 9 measured levels in insulators, which are less surely assigned, HSE06 gave a value for 7, and was 0.54 eV off on average (8% of the insulator's calculated gap), mostly too low. That missed our marks, but beat predicting no change between like cases. Against 36 measured valence offsets at insulators, HSE06 was 0.73 eV off on average (36% of their size), mostly too low. That missed our marks, but beat predicting no change between like cases. HSE06's isotropic hyperfine couplings were a median of 22% from 9 measured ones. That missed our marks, but beat predicting no change between like cases. A 4×4 k-mesh moved r²SCAN's formation energies of seven defects by up to 0.03 eV (about 1%) in a stack on Si that is 12 Å wide, and a Si vacancy's by 0.18 eV (about 5%) in one of 11 Å. The search for forms had one round unless the method says two, and it can miss a lower one, above all in a glass. After one round, a harder search put some charge over 0.1 eV lower in r²SCAN in 18 of 70 random defects, by 0.55 eV on average (19% of those formation energies) and up to 1.3. After two, a third round did so in 8 of 50 others, by 0.47 eV on average (23% of those formation energies) and up to 1.0. A state with fewer than two unpaired electrons had our DFT code's light search for lower electronic states, and its standard one lowered none of 180 such states. In 139 defects, VASP's r²SCAN levels on the same structures differed by 0.02 eV on average (0.8% of the first layer's HSE06 gap). In 73 cases drawn at random, a wider search from another seed found a passivated form over 0.1 eV lower in r²SCAN for 21, by up to 3.44 eV (74% of its binding energy). In 69 cases, VASP's r²SCAN binding energy on the same structures differed by 0.03 eV on average (0.5%).", "notes": ["The stack was built round an H atom at this site, so a larger passivant may have less room than one that was there as the insulator grew.", "In each charge the search preferred forms in which the passivant stays as a cap on that atom. One with other bonds can be lower.", "With the passivant: No other charge was run, as no form had an orbital at the defect that could take one in that range. This cell can't show a shallow level."], "conventions": "Edges, levels and orbitals count from each functional's own valence edge of Si, where that layer comes nearest to the bare defect. A built-in field makes that edge vary with depth, which moves any energy that changes the charge. A binding energy is what it takes to remove the passivant, and a reaction energy is negative where passivation gives energy off. An energy at an edge or at mid-gap has the Fermi level there in Si, and each defect in its lowest held charge. Atoms keep their numbers in the clean stack, added ones follow those, and z runs across the layers. Each near atom is at its periodic image nearest the defect, so a bond may cross the cell's edge. An IAO charge is an atom's charge in our DFT code's intrinsic atomic orbitals.", "band_edges_eV": {"HSE06": {"Si": {"valence": 0.0, "conduction": 1.13}, "amorphous HfSiO₄": {"valence": -2.76, "conduction": 3.14}}, "HISS": {"Si": {"valence": 0.0, "conduction": 1.41}, "amorphous HfSiO₄": {"valence": -3.17, "conduction": 3.57}}, "TASK": {"Si": {"valence": 0.0, "conduction": 1.0}, "amorphous HfSiO₄": {"valence": -2.51, "conduction": 3.2}}, "r²SCAN": {"Si": {"valence": 0.0, "conduction": 0.76}, "amorphous HfSiO₄": {"valence": -2.22, "conduction": 2.53}}, "G₀W₀ from HSE06, in the bulk crystal, on HSE06's scale, with no like correction to the defect's levels": {"known_error": "G₀W₀'s edges aren't shown to be better than the hybrids'. It has no vertex terms or vibrations, its gap of Si is 1.41 eV, or 26% over the 1.12 measured at room temperature, and a start from r²SCAN made seven crystals' gaps 6 to 15% narrower.", "Si": {"valence": -0.55, "conduction": 0.86}}}, "binding_energy_eV": {"against a free OH radical": {"with both in charge 0": {"HSE06": 4.91, "HISS": 5.02, "r²SCAN": 5.02}, "at the valence edge": {"HSE06": 4.55, "HISS": 4.53, "r²SCAN": 4.98}, "at mid-gap": {"HSE06": 4.91, "HISS": 5.02, "r²SCAN": 5.02}, "at the conduction edge": {"HSE06": 4.85, "HISS": 5.01, "r²SCAN": 5.02}}}, "reaction_energy_at_mid-gap_eV": {"exchanging atoms with O₂ molecules and H₂ molecules": {"HSE06": -4.52, "HISS": -4.79, "r²SCAN": -4.57}, "from H₂O, giving off 1/2 H₂": {"HSE06": -1.91, "HISS": -2.04, "r²SCAN": -2.09}}, "effect on the gap of Si": {"bare, it has a deep level in the gap; with the passivant, it is neutral across the gap": ["HSE06", "HISS", "r²SCAN"]}, "lowest_held_charges_as_the_Fermi_level_rises_through_that_gap": {"bare": {"HSE06": ["+1", "0", "−1"], "HISS": ["+1", "0", "−1"], "TASK": ["+1", "0", "−1"], "r²SCAN": ["+1", "0"]}, "passivated": {"HSE06": ["0"], "HISS": ["0"], "r²SCAN": ["0"]}}, "charge_transition_levels_eV": {"bare": {"+1/0": {"HSE06": 0.36, "HISS": 0.49, "TASK": 0.03, "r²SCAN": 0.05}, "0/−1": {"HSE06": 1.06, "HISS": 1.4, "TASK": 0.95, "r²SCAN": 0.8}}, "passivated": "No deep level was found."}, "agreement_of_the_functionals": {"spread_of_the_binding_energy_at_mid-gap": "0.11 eV, or 2% of HSE06's binding energy", "all_give_the_reaction_with_the_elements_one_sign": true, "all_give_one_effect_on_the_gap": true}, "bare_at_mid-gap_in_HSE06": [{"charge": "0", "net_spin_moment_mu_B": 1, "atoms": [{"atom": "Si97", "bonds_angstrom": {"O107": 1.67, "Si94": 2.32, "Si91": 2.323}, "bond_angles_degrees": [106.6, 108.0, 113.8], "iao_charge": 0.49, "iao_charge_in_the_clean_stack": 0.65}], "largest_move_of_a_host_atom_angstrom": {"within 5 Å": 0.06, "beyond": 0.03}, "hirshfeld_spins": {"Si97": 0.56}, "hyperfine_couplings_MHz": [{"atom": "Si97", "isotope": "Si-29", "isotropic": -412.3, "principal_values": [-547.6, -346.2, -343.2]}, {"atom": "Si91", "isotope": "Si-29", "isotropic": -26.6, "principal_values": [-41.0, -20.4, -18.3]}, {"atom": "Si82", "isotope": "Si-29", "isotropic": -30.6, "principal_values": [-39.1, -27.1, -25.5]}, {"atom": "Si81", "isotope": "Si-29", "isotropic": -28.3, "principal_values": [-36.9, -24.6, -23.5]}], "localised_orbitals": [{"eV": -0.12, "spin": "up", "filling": 1.0, "share_on_the_near_atoms": 0.64, "largest_shares": {"Si97": 0.31, "Si91": 0.07, "Si94": 0.06}}, {"eV": 1.51, "spin": "down", "filling": 0.0, "share_on_the_near_atoms": 0.45, "largest_shares": {"Si97": 0.21, "Si91": 0.04, "Si94": 0.04, "Si82": 0.03}}], "included_correction_for_periodic_images_eV": 0.0}], "passivated_in_HSE06": [{"charge": "0", "net_spin_moment_mu_B": 0, "atoms": [{"atom": "O235", "bonds_angstrom": {"H236": 0.96, "Si97": 1.646}, "bond_angles_degrees": [116.9], "iao_charge": -0.82}, {"atom": "H236", "bonds_angstrom": {"O235": 0.96}, "iao_charge": 0.4}, {"atom": "Si97", "bonds_angstrom": {"O235": 1.646, "O107": 1.657, "Si91": 2.304, "Si94": 2.305}, "bond_angles_degrees": [102.8, 105.6, 106.9, 108.9, 114.6, 118.4], "iao_charge": 1.04, "iao_charge_in_the_clean_stack": 0.65}], "new_bonds_angstrom": {"Si97–O235": 1.65, "O235–H236": 0.96}, "largest_move_of_a_host_atom_angstrom": {"within 5 Å": 0.13, "beyond": 0.03}, "included_correction_for_periodic_images_eV": 0.0, "near_atoms_angstrom": {"O235": [-0.03, -0.45, 0.21], "H236": [-0.83, -0.07, 0.58], "Si97": [0.86, 0.52, -0.79], "O107": [1.87, 1.57, -0.01], "Si94": [-0.58, 1.84, -2.02], "O223": [0.69, 0.84, 2.63], "O113": [-1.6, 2.37, 0.85], "Si91": [2.19, -0.99, -1.9], "O170": [0.04, -1.97, 2.6], "Si138": [0.79, -0.66, 3.28], "Hf214": [-1.03, 2.12, 2.75], "Si102": [-1.5, 3.31, -0.45], "Si86": [-2.04, 0.34, -3.06], "Si95": [-3.36, -1.03, -1.56], "O115": [-2.23, -2.97, 1.26], "Si104": [-2.54, -2.97, -0.35], "O154": [-2.35, 0.76, 3.07], "Si83": [0.7, -2.37, -3.1], "Si98": [2.98, 2.77, -0.39], "Si81": [0.79, 3.14, -3.35], "Si82": [3.47, 0.41, -3.26]}}], "hydrogen's_vibrations_in_r²SCAN": {"charge": "0", "stretches_with_only_that_bond's_atoms_moving_per_cm": [{"bond": "O235–H236", "length_angstrom": 0.964, "with_H": {"harmonic": 3765, "anharmonic_fundamental": 3585}, "with_D": {"harmonic": 2741, "anharmonic_fundamental": 2645}}]}, "higher_forms_with_the_passivant": {"charge 0": {"r²SCAN": [{"eV_higher": 0.07, "net_spin_moment_mu_B": 0, "new_bonds_angstrom": {"Si97–O235": 1.64, "O235–H236": 0.97}}]}}, "run_times": ["r²SCAN relaxation in our DFT code, 8 runs (233 to 234 atoms): 97 to 528 s each on 16 vCPUs (AMD EPYC, Intel Xeon).", "search of the defect's forms with the learned potential PET-MAD, 3 runs (233 to 235 atoms): 244 to 595 s each on 16 vCPUs (AMD EPYC, Intel Xeon).", "r²SCAN single point with a search for lower states in our DFT code, 4 runs (233 to 234 atoms): 191 to 465 s each on 16 vCPUs (AMD EPYC).", "r²SCAN rough single points on the proposed forms in our DFT code, 4 runs (233 to 235 atoms): 39 to 163 s each on 16 vCPUs (AMD EPYC, AMD EPYC 9755, Intel Xeon 6975P-C).", "HSE06 relaxation in our DFT code, 4 runs (233 to 234 atoms): 396 to 1,197 s each on 16 vCPUs (AMD EPYC, Intel Xeon).", "HSE06 single point with a search for lower states in our DFT code, 4 runs (233 to 234 atoms): 41 to 46 s each on one H200.", "HISS single point with a search for lower states in our DFT code, 3 runs (233 atoms): 63 to 80 s each on one H200.", "HISS single point with a search for lower states in our DFT code, 2 runs (234 to 235 atoms): 66 to 94 s each on one H100.", "TASK single point with a search for lower states in our DFT code, 4 runs (233 to 234 atoms): 209 to 1,010 s each on 16 vCPUs (AMD EPYC, Intel Xeon).", "r²SCAN relaxation in our DFT code, 5 runs (235 atoms): 12 to 16 s each on one H100.", "relaxations with a learned potential, and not DFT, 2 runs (235 atoms): 7 to 9 s each on one shared H100.", "r²SCAN single point with a search for lower states in our DFT code (235 atoms): 15 s on one H100.", "HSE06 relaxation in our DFT code (235 atoms): 19 s on one H100.", "HSE06 single point with a search for lower states in our DFT code (235 atoms): 49 s on one H100.", "r²SCAN displacements of hydrogen in our DFT code (235 atoms): 489 s on 16 vCPUs (AMD EPYC 9755)."]}